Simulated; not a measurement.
{"formula": "IrSbSe", "space_group": "P2_13", "property": "surface energy and band edges", "of": {"face": "(1 0 0)", "termination": "SbSe, with 2 Ir at 0.76 Å beneath it as cut"}, "method": {"name": "r²SCAN on a slab, with HSE06 for the band edges that are marked so", "program": "dft", "known_error": "In our tests on ten faces, ionisation energies were on average 0.4 eV off in HSE06 and 0.8 in r²SCAN, and up to 1.1 and 1.7 too low (MgO), and seven faces' affinities 0.3 and 0.4 eV off on average, and up to 0.9 and 1.2; the surface energy is untested."}, "notes": ["The band edges are the crystal's own, and leave out the face's states in the gap.", "The cut breaks 5.2 Ir–Sb (2.61 Å) and 5.2 Ir–Se (2.57 Å) bonds per nm², for the two new faces together.", "The slab is bare and stoichiometric. A learned potential (PET-OMat) chose its cut and starting positions, from which r²SCAN relaxed it, with its middle held. A reconstruction may have been missed.", "The values leave out spin–orbit coupling.", "The remaining notes are on the crystal's structure and ground state.", "The gap in r²SCAN is typically 20 to 30% too narrow, by our tests."], "values": {"surface_energy_J_per_m2": 1.19, "ionisation_energy_eV": 5.55, "electron_affinity_eV": 4.08, "ionisation_energy_hse06_eV": 5.77, "electron_affinity_hse06_eV": 3.86, "gap_at_face_eV": 0.53, "filled_surface_states_above_valence_top_eV": 0.47, "empty_surface_states_below_conduction_bottom_eV": 0.48, "tensile_surface_stress_averaged_over_directions_N_per_m": -0.1, "outer_atoms_move_out_from_slab_middle_A": {"Se": -0.06, "Sb": 0.02}}, "structure": {"cell": {"a": 6.229}, "sites": [["Ir", "4a", 0.254, 0.254, 0.254], ["Sb", "4a", 0.626, 0.626, 0.626], ["Se", "4a", 0.8703, 0.8703, 0.8703]], "relaxed_in": "r²SCAN", "starting_structure": "a calculated one from the Materials Project", "slab": {"atoms": 36, "thickness_A": 18.7, "surface_cell": {"a": 6.23, "b": 6.23, "gamma": 90.0}}}, "ground_state": {"method": "r²SCAN", "program": "dft", "energy_above_hull_meV_per_atom": 0, "magnetic_order": "none"}, "notes_on_the_results": {"notes": ["The band edges in HSE06 rest on its gap for the crystal, of 1.91 eV. In our tests on eight semiconductors of Ru or Ir, HSE06's gaps were 0.3 eV wider than measured on average, and r²SCAN's were the nearer in six."]}, "run_times": {"this_property": ["The learned potential PET-OMat, first guess at the structure, which DFT may not use (12 atoms): 14 s on 4 vCPUs (AMD EPYC).", "The learned potential PET-OMat, screening and relaxations of candidate slabs, 3 runs (at most 128 atoms): from 45 s (1 face) to 2.9 min (8 faces) on 16 vCPUs, summing to 5.2 min.", "r²SCAN relaxation in a fixed cell, 2 runs (cell with vacuum): 59 s (24 atoms, 9 k-points, 5 steps) and 68 s (36 atoms, 6 k-points, 6 steps) on 4 vCPUs.", "r²SCAN relaxation in a fixed cell (36 atoms, 30 k-points, cell with vacuum, 4 steps): 5 s on one H100 GPU.", "r²SCAN single point, 4 runs: from 30 s (12 atoms, 150 k-points) to 2.5 min (12 atoms, 945 k-points) on 4 vCPUs, summing to 5.4 min.", "r²SCAN single point (36 atoms, 63 k-points, cell with vacuum): 5 s on one H100 GPU.", "r²SCAN relaxation in a fixed cell, 7 runs (cell with vacuum): from 40 s (48 atoms, 6 k-points, 6 steps) to 3.5 min (72 atoms, 18 k-points, 7 steps) on 16 vCPUs (AMD EPYC), summing to 11 min.", "r²SCAN single point, 8 runs (cell with vacuum): from 23 s (36 atoms, 12 k-points) to 4.2 min (72 atoms, 36 k-points) on 16 vCPUs (AMD EPYC), summing to 11 min.", "r²SCAN single point, 3 runs: from 23 s (12 atoms, 160 k-points) to 65 s (36 atoms, 6 k-points, cell with vacuum) on 4 vCPUs (AMD EPYC), summing to 2.0 min.", "r²SCAN single point with band energies, 4 runs (cell with vacuum): from 49 s (36 atoms, 25 k-points, bands at 16 k-points) to 5.5 min (60 atoms, 63 k-points, bands at 16 k-points) on 16 vCPUs (AMD EPYC), summing to 13 min.", "r²SCAN single point with band energies, 2 runs (12 atoms, bands at 1 k-point): 8 s (32 k-points) and 9 s (54 k-points) on 4 vCPUs (AMD EPYC).", "HSE06 single point with band energies (12 atoms, 54 k-points, bands at 4 k-points): 45 s on 16 vCPUs (AMD EPYC).", "HSE06 single point, 4 runs (cell with vacuum): from 59 s (24 atoms, 9 k-points) to 8.5 min (48 atoms, 8 k-points) on 16 vCPUs (AMD EPYC), summing to 15 min.", "Together these used 16 vCPU-hours and 11 s of an H100.", "These runs were for 4 cuts of its faces together."]}}